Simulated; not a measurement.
{"formula": "ZrFe3", "space_group": "R-3m", "property": "electric field gradients and quadrupole couplings", "method": {"name": "r²SCAN", "program": "dft", "known_error": "In our tests on 74 crystals, none a known magnet or with a U, 83 quadrupole couplings lay typically 10% from the measured ones, but small ones can be far off, and in four salts with nearly degenerate d orbitals Fe's Mössbauer splittings were mostly 1.6 to 3 times too large."}, "notes": ["The gradients are for atoms at rest. Vzz is the tensor's principal value of largest size. A coupling is the size of eQVzz/h, for the isotope's tabulated quadrupole moment Q (Stone, IAEA, INDC(NDS)-0833, 2021). A site's number counts its element's sites in the structure's order.", "The gradients are those of the magnetic state, whose order, uneven filling of the orbitals or slight distortion can give a site a gradient or an asymmetry that the structure's symmetry forbids. Where it makes a site's atoms differ, the largest is given. An NQR line leaves out the hyperfine field of that order, which would split it.", "The remaining notes are on the crystal's structure and ground state.", "r²SCAN puts the magnetic metals Cr, Fe and Co too low in energy beside many of their compounds, so one that has been made can seem unstable, most of all where that element is among its competing phases.", "r²SCAN can give a metal moments that are too large, or that the real one lacks, and can choose the wrong order."], "caution": "Some of these results are doubtful; see the notes after them.", "structure": {"cell": {"a": 4.97, "c": 24.014}, "sites": [["Zr", "3a", 0, 0, 0], ["Zr", "6c", 0, 0, 0.1418], ["Fe", "3b", 0, 0, 0.5], ["Fe", "6c", 0, 0, 0.3329], ["Fe", "18h", 0.166, 0.834, 0.2502]], "relaxed_in": "r²SCAN", "starting_structure": "a calculated one from the Alexandria database"}, "values": {"sites": {"Zr1": {"Vzz_1e21_V_per_m2": 6.73, "asymmetry": 0.0, "Vzz_axis": "along c", "isotope": "91Zr", "quadrupole_coupling_size_MHz": 28.7, "highest_NQR_line_MHz": 8.6}, "Zr2": {"Vzz_1e21_V_per_m2": 1.47, "asymmetry": 0.0, "Vzz_axis": "along c", "isotope": "91Zr", "quadrupole_coupling_size_MHz": 6.25, "highest_NQR_line_MHz": 1.88}, "Fe1": {"Vzz_1e21_V_per_m2": -5.63, "asymmetry": 0.0}, "Fe2": {"Vzz_1e21_V_per_m2": -6.48, "asymmetry": 0.0}, "Fe3": {"Vzz_1e21_V_per_m2": -5.14, "asymmetry": 0.66}}}, "ground_state": {"method": "r²SCAN", "program": "dft", "energy_above_hull_meV_per_atom": 21, "magnetic_order": "ferrimagnetic"}, "notes_on_the_results": {"notes": ["At Fe1, Fe2 and Fe3, a coarser mesh of k-points may change the gradient by up to a quarter, or by 0.04 × 10²¹ V/m² where it is small."]}, "run_times": {"this_property": ["r²SCAN single point with electric field gradients, 2 runs (12 atoms, spin-polarised): 25 s (500 k-points) and 35 s (1,323 k-points) on 16 vCPUs (AMD EPYC)."]}}